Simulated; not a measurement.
{"formula": "Cs2PdI2Br4", "space_group": "I4/mmm", "property": "band gap under pressure", "method": {"name": "r²SCAN+rVV10, from cells of slightly less and more volume with the shape and atoms relaxed, at 0 K", "program": "dft", "known_error": "In our tests of r²SCAN on nine mostly stiff crystals without moments, the gap's dE/d ln V was on average 1.0 eV from the measured one and its dE/dP 7 meV per GPa, though a soft crystal's error per GPa can be many times that."}, "notes": ["The slopes leave out spin–orbit coupling, which can change them.", "The remaining notes are on the crystal's structure and ground state.", "With spin–orbit coupling a gap in r²SCAN+rVV10 is usually too narrow, so it needn't be nearer the real one than the gap without."], "caution": "The crystal's structure or ground state is in some doubt; see the notes after the results.", "values": {"gap_slope_with_pressure_meV_per_GPa": -175, "gap_slope_with_log_volume_eV": 3.24, "least_direct_gap_slope_with_log_volume_eV": 2.26, "hydrostatic_bulk_modulus_GPa": 18.5}, "structure": {"cell": {"a": 8.414, "c": 8.887}, "sites": [["Cs", "4d", 0, 0.5, 0.25], ["Pd", "2a", 0, 0, 0], ["I", "4e", 0, 0, 0.3382], ["Br", "8h", 0.2066, 0.2066, 0]], "relaxed_in": "r²SCAN+rVV10", "starting_structure": "a calculated one from the Materials Project"}, "ground_state": {"method": "r²SCAN+rVV10", "program": "dft", "energy_above_hull_meV_per_atom": 0, "band_gap_eV": 0.64, "band_gap_with_spin_orbit_eV": 0.43, "magnetic_order": "none"}, "notes_on_the_results": {"notes": ["With 2% less and more volume (steps of 0.02 in ln V), and the shape and atoms relaxed, the pressure changes by +0.39 and −0.35 GPa, which is a bulk modulus of 18.5 GPa. Each 1% of volume changes a by 0.36% and c by 0.28%.", "The r²SCAN+rVV10 gap changes by −66 meV when squeezed and by +63 meV when stretched, so dE/d ln V is 3.24 eV and dE/dP is −175.2 meV per GPa.", "The least direct gap changes by −46 meV when squeezed and by +45 meV when stretched, so its dE/d ln V is 2.26 eV and its dE/dP is −122.4 meV per GPa.", "The remaining notes are on the crystal's structure and ground state.", "The crystal's relaxation began in space group C2/m with 9 atoms in the primitive cell, and ended within 0.03 Å of the higher symmetry of space group I4/mmm.", "In our tests on compounds of Rh, Ir, Pd, Pt or Au with oxygen or a halogen, so narrow a gap in r²SCAN+rVV10 was typically 45 to 65% narrower than HSE06's, which may itself be too wide."]}, "run_times": {"this_property": ["r²SCAN+rVV10 relaxation in a fixed cell, 9 runs (9 atoms, 5×5×5 k-mesh): from 8 s (1 step) to 20 s (5 steps) on 16 vCPUs (AMD EPYC), summing to 2.0 min.", "r²SCAN+rVV10 single point with band energies, 2 runs (9 atoms, 72 k-points, bands at 25 k-points): 16 to 24 s each on 4 vCPUs (AMD EPYC).", "r²SCAN+rVV10 single point with band energies (9 atoms, 72 k-points, bands at 48 k-points): 8 s on 16 vCPUs (AMD EPYC).", "Together these used 36 vCPU-minutes."]}}